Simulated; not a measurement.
{"material": "Ag(111) on Y₂SiO₅(001) (X2 oxyorthosilicate structure)", "family": "metal films on oxides and halides", "design": {"metal": "Ag(111)", "substrate": "Y2SiO5(001)"}, "interface": "Ag(111) on Y₂SiO₅(001) (X2 oxyorthosilicate structure)", "metal_structure": "fcc", "model": "A clean film on a clean face, at 0 K. It is strained to a common cell with at least six of its atoms to a layer, and never to a smaller one or a multiple of that, even where the two lattices match, so it usually meets the face at many different sites. The work of adhesion is the work to part them, or twice the metal's surface energy if that is less. The contact angle follows from it by the Young–Dupré equation.", "method": "r²SCAN+rVV10 with PAW at 450 eV, in the DFT code. The learned potential PET-MAD searched for the face's reconstruction and the film's placing, and DFT relaxed the lowest that it found, with the ceramic's lower half held and the film's outer layers rigid. There is no dipole correction. Each material's crystal and surface energy, and an insulator's band edges, were calculated once beforehand, and aren't among this design's timed runs.", "check_against_measurements": {"summary": "The work of adhesion was compared with published wetting, mostly read at second hand (Harding 1970, Ogino 1973, Li 1992, Gladkikh 2015, and others). Nearly all is of liquid drops, whose works were divided by 0.78, the median ratio of the liquids' measured tensions to the calculated surface energies. On 46 pairs, changes were 0.73 J/m² off, against 0.84 for predicting none, but changes of substrate alone were no better than predicting none, and Fe, Co and Ni on silica came out about 1 J/m² too low. So the least change is supported only for a change of metal. A single contact angle, fitted to all pairs, does better, at 0.60. Pairs that reacted in the laboratory were left out, though some are allowed here, such as Ti on MgO. The angle was not scored, and the height and the barrier are unchecked. Three pairs that were found later, on Y₂O₃ and BaTiO₃, were missed by 0.4 to 0.6 J/m², and leave those figures nearly as they are. Only 16 of the listed crystals were compared, so the rest are unchecked, as are films of Sb, Bi and compounds.", "properties": {"work of adhesion": {"bar": "missed, with an error in a change of 0.73 J/m² where at most 0.45 was allowed, and 73% of signs right where 80% were needed", "least_change_taken_as_resolved": "0.8 J/m²"}}, "failed": {"a work of adhesion's change between two substrates": "an error in a change of 0.68 J/m², against a bar of 0.45 and 0.60 for predicting no change"}}, "work_of_adhesion_J_per_m2": 0.73, "work_to_part_J_per_m2": 0.73, "work_to_part_before_sides_relax_J_per_m2": 0.84, "work_to_part_by_PET_MAD_J_per_m2": 0.47, "given_back_as_sides_relax_J_per_m2": {"film": 0.07, "ceramic": 0.05}, "contact_angle_degrees": 114, "metal_surface_energy_J_per_m2": 1.24, "ceramic_surface_energy_mean_of_both_faces_J_per_m2": 1.57, "first_layer_above_highest_ceramic_atom_angstrom": 2.39, "first_layer_to_nearest_ceramic_atom": {"Ag–Y": {"least_angstrom": 2.92, "mean_angstrom": 3.59, "film_atoms": 13, "film_atoms_near_the_least": 3, "near_means_within_angstrom": 0.35}, "Ag–O": {"least_angstrom": 2.41, "mean_angstrom": 3.18, "film_atoms": 13, "film_atoms_near_the_least": 4, "near_means_within_angstrom": 0.35}, "Ag–Si": {"least_angstrom": 3.53, "mean_angstrom": 4.4, "film_atoms": 13, "film_atoms_near_the_least": 2, "near_means_within_angstrom": 0.35}}, "in_the_top_angstrom_of_a_cell_of_the_bare_face": "4 O and 1 Y", "area_angstrom2": 96.4, "film_principal_strains": [0.0497, -0.0179], "angle_as_laid_between_film_shortest_in_plane_bond_and_face_shortest_repeat_degrees": 11.1, "k_mesh": [3, 2, 1], "electron_barrier_with_HSE06_edges_eV": 3.55, "ceramic_HSE06_gap_on_its_mesh_eV": 6.59, "barrier_range_over_the_middle_atoms_eV": 0.62, "barrier_definition": "The bulk's HSE06 conduction edge, lined up on the electrostatic potential at the slab's middle atoms, less the slab's r²SCAN+rVV10 Fermi level. The range is the span of those atoms' line-ups. That span is between single sites of a thin, relaxed slab, and isn't the mean's error. In 173 test designs the innermost atoms alone moved the mean by at most about 0.25 eV.", "bulk_HSE06_and_r2SCAN_edges_seconds_on_16_CPUs": 223, "crystals": ["Y₂SiO₅ is indexed in C2/c, with a = 14.403 Å, b = 6.693 Å, c = 10.373 Å, β = 122.2°, as DFT relaxed it. It started from the Crystallography Open Database's entry 1542007, which PET-MAD relaxed first."], "structure_relaxed_by_PET_MAD": {"cell_angstrom": [[-5.12, -6.069, 0.0], [10.761, -6.069, 0.0], [0.0, 0.0, 28.112]], "elements": ["Y", "Y", "O", "O", "O", "O", "O", "O", "Y", "Y", "O", "O", "O", "O", "Si", "Si", "Si", "Si", "O", "O", "O", "O", "Y", "Y", "O", "O", "O", "O", "O", "O", "Y", "Y", "Y", "Y", "O", "O", "O", "O", "O", "O", "Y", "Y", "O", "O", "O", "O", "Si", "Si", "Si", "Si", "O", "O", "O", "O", "Y", "Y", "O", "O", "O", "O", "O", "O", "Y", "Y", "Ag", "Ag", "Ag", "Ag", "Ag", "Ag", "Ag", "Ag", "Ag", "Ag", "Ag", "Ag", "Ag", "Ag", "Ag", "Ag", "Ag", "Ag", "Ag", "Ag", "Ag", "Ag", "Ag", "Ag", "Ag", "Ag", "Ag", "Ag", "Ag", "Ag", "Ag", "Ag", "Ag", "Ag", "Ag", "Ag", "Ag", "Ag", "Ag", "Ag", "Ag", "Ag", "Ag", "Ag", "Ag", "Ag", "Ag", "Ag", "Ag", "Ag", "Ag", "Ag"], "positions_angstrom": [[4.06, -7.128, 5.669], [1.24, -1.059, 5.669], [9.755, -6.316, 5.5], [1.814, -6.316, 5.5], [4.985, -9.04, 5.752], [2.164, -2.97, 5.752], [-3.149, -5.138, 6.25], [4.792, -5.138, 6.25], [0.795, -4.426, 6.514], [3.616, -10.495, 6.514], [7.777, -7.99, 6.462], [-0.164, -7.99, 6.462], [-0.293, -2.395, 6.711], [2.528, -8.464, 6.711], [9.219, -7.388, 6.63], [1.278, -7.388, 6.63], [-2.506, -5.522, 7.696], [5.435, -5.522, 7.696], [5.044, -7.14, 7.769], [-2.897, -7.14, 7.769], [-0.93, -5.231, 7.824], [7.011, -5.231, 7.824], [6.379, -9.077, 7.683], [3.559, -3.008, 7.683], [9.441, -6.542, 8.027], [1.5, -6.542, 8.027], [1.505, -3.737, 8.432], [4.325, -9.806, 8.432], [-3.4, -4.798, 8.832], [4.541, -4.798, 8.832], [0.383, -1.705, 9.018], [3.204, -7.774, 9.018], [0.488, -5.252, 9.635], [8.424, -5.254, 9.634], [6.996, -8.342, 9.71], [-0.934, -8.353, 9.737], [-0.636, -3.253, 10.304], [2.16, -9.328, 10.322], [10.165, -6.454, 10.591], [2.242, -6.419, 10.568], [-2.705, -3.959, 10.985], [5.215, -4.007, 11.008], [4.599, -7.881, 10.892], [1.794, -1.794, 10.879], [-1.376, -5.965, 10.887], [6.555, -5.98, 10.876], [6.185, -7.598, 10.895], [-1.74, -7.588, 10.911], [2.422, -5.724, 12.029], [5.275, -11.767, 12.016], [1.14, -4.682, 12.023], [3.977, -10.75, 12.007], [-4.071, -5.064, 12.259], [3.832, -5.087, 12.318], [0.174, -2.657, 12.24], [2.961, -8.764, 12.263], [6.979, -8.085, 12.241], [-0.981, -8.054, 12.284], [-1.348, -4.021, 12.972], [6.59, -4.134, 12.989], [9.907, -6.829, 13.122], [1.892, -6.882, 13.087], [-0.412, -6.015, 13.015], [7.579, -6.079, 12.996], [-3.784, -8.821, 15.585], [-7.792, -12.11, 15.57], [-6.639, -9.359, 15.295], [-2.037, -11.081, 15.484], [-0.954, -8.292, 15.525], [-4.911, -11.569, 15.846], [0.793, -10.59, 15.332], [-3.191, -13.832, 15.516], [2.403, -13.037, 15.801], [3.618, -10.131, 15.594], [-0.351, -13.467, 15.479], [5.241, -12.573, 15.484], [1.309, -15.797, 15.479], [-4.997, -9.867, 17.981], [-3.875, -7.114, 17.911], [-7.805, -10.359, 17.833], [-3.239, -12.246, 17.956], [-2.143, -9.474, 17.904], [-6.172, -12.765, 17.979], [-0.404, -11.757, 17.803], [0.69, -8.985, 17.82], [1.184, -14.188, 17.976], [2.384, -11.272, 17.945], [-1.612, -14.564, 17.907], [4.083, -13.687, 17.898], [5.228, -10.89, 17.864], [-6.235, -11.051, 20.259], [-5.094, -8.25, 20.259], [-3.952, -5.448, 20.259], [-4.54, -13.385, 20.259], [-3.398, -10.584, 20.259], [-2.256, -7.783, 20.259], [-1.702, -12.918, 20.259], [-0.561, -10.117, 20.259], [-0.007, -15.253, 20.259], [1.135, -12.452, 20.259], [2.276, -9.65, 20.259], [2.83, -14.786, 20.259], [3.972, -11.985, 20.259], [-3.583, -8.872, 22.612], [-7.562, -12.14, 22.612], [-6.42, -9.339, 22.612], [-1.887, -11.207, 22.612], [-0.746, -8.405, 22.612], [-4.724, -11.674, 22.612], [0.95, -10.74, 22.612], [-3.029, -14.008, 22.612], [2.646, -13.074, 22.612], [3.787, -10.273, 22.612], [-0.192, -13.541, 22.612], [5.483, -12.607, 22.612], [1.504, -15.875, 22.612]]}, "structure_relaxed_by_DFT": {"cell_angstrom": [[-5.12, -6.069, 0.0], [10.761, -6.069, 0.0], [0.0, 0.0, 28.112]], "elements": ["Y", "Y", "O", "O", "O", "O", "O", "O", "Y", "Y", "O", "O", "O", "O", "Si", "Si", "Si", "Si", "O", "O", "O", "O", "Y", "Y", "O", "O", "O", "O", "O", "O", "Y", "Y", "Y", "Y", "O", "O", "O", "O", "O", "O", "Y", "Y", "O", "O", "O", "O", "Si", "Si", "Si", "Si", "O", "O", "O", "O", "Y", "Y", "O", "O", "O", "O", "O", "O", "Y", "Y", "Ag", "Ag", "Ag", "Ag", "Ag", "Ag", "Ag", "Ag", "Ag", "Ag", "Ag", "Ag", "Ag", "Ag", "Ag", "Ag", "Ag", "Ag", "Ag", "Ag", "Ag", "Ag", "Ag", "Ag", "Ag", "Ag", "Ag", "Ag", "Ag", "Ag", "Ag", "Ag", "Ag", "Ag", "Ag", "Ag", "Ag", "Ag", "Ag", "Ag", "Ag", "Ag", "Ag", "Ag", "Ag", "Ag", "Ag", "Ag", "Ag", "Ag", "Ag", "Ag"], "positions_angstrom": [[4.06, -7.128, 5.669], [1.24, -1.059, 5.669], [9.755, -6.316, 5.5], [1.814, -6.316, 5.5], [4.985, -9.04, 5.752], [2.164, -2.97, 5.752], [-3.149, -5.138, 6.25], [4.792, -5.138, 6.25], [0.795, -4.426, 6.514], [3.616, -10.495, 6.514], [7.777, -7.99, 6.462], [-0.164, -7.99, 6.462], [-0.293, -2.395, 6.711], [2.528, -8.464, 6.711], [9.219, -7.388, 6.63], [1.278, -7.388, 6.63], [-2.506, -5.522, 7.696], [5.435, -5.522, 7.696], [5.044, -7.14, 7.769], [-2.897, -7.14, 7.769], [-0.93, -5.231, 7.824], [7.011, -5.231, 7.824], [6.379, -9.077, 7.683], [3.559, -3.008, 7.683], [9.441, -6.542, 8.027], [1.5, -6.542, 8.027], [1.505, -3.737, 8.432], [4.325, -9.806, 8.432], [-3.4, -4.798, 8.832], [4.541, -4.798, 8.832], [0.383, -1.705, 9.018], [3.204, -7.774, 9.018], [0.486, -5.254, 9.635], [8.42, -5.255, 9.633], [6.999, -8.34, 9.704], [-0.934, -8.355, 9.73], [-0.638, -3.259, 10.304], [2.158, -9.335, 10.318], [10.153, -6.468, 10.599], [2.228, -6.45, 10.588], [-2.709, -3.96, 10.98], [5.208, -4.004, 11.004], [4.606, -7.886, 10.882], [1.793, -1.8, 10.868], [-1.381, -5.968, 10.881], [6.551, -5.977, 10.876], [6.192, -7.597, 10.891], [-1.742, -7.591, 10.902], [2.415, -5.728, 12.041], [5.268, -11.768, 12.021], [1.138, -4.683, 12.014], [3.978, -10.742, 12.003], [-4.072, -5.072, 12.26], [3.833, -5.098, 12.317], [0.17, -2.656, 12.232], [2.958, -8.753, 12.241], [6.986, -8.082, 12.237], [-0.982, -8.062, 12.274], [-1.34, -4.027, 12.975], [6.602, -4.124, 12.996], [9.898, -6.83, 13.131], [1.885, -6.881, 13.11], [-0.418, -6.028, 12.996], [7.578, -6.076, 12.985], [-3.781, -8.817, 15.567], [-7.786, -12.117, 15.542], [-6.635, -9.371, 15.284], [-2.031, -11.08, 15.472], [-0.954, -8.29, 15.503], [-4.902, -11.567, 15.798], [0.797, -10.585, 15.313], [-3.189, -13.836, 15.496], [2.4, -13.047, 15.763], [3.612, -10.145, 15.574], [-0.36, -13.477, 15.497], [5.248, -12.561, 15.466], [1.303, -15.802, 15.448], [-5.007, -9.867, 17.896], [-3.884, -7.115, 17.84], [-7.815, -10.366, 17.778], [-3.244, -12.243, 17.884], [-2.15, -9.473, 17.841], [-6.172, -12.764, 17.896], [-0.404, -11.756, 17.762], [0.68, -8.988, 17.774], [1.183, -14.193, 17.901], [2.381, -11.278, 17.867], [-1.624, -14.564, 17.838], [4.077, -13.695, 17.83], [5.221, -10.887, 17.813], [-6.236, -11.045, 20.138], [-5.094, -8.244, 20.138], [-3.953, -5.443, 20.138], [-4.54, -13.38, 20.138], [-3.399, -10.578, 20.138], [-2.257, -7.777, 20.138], [-1.703, -12.913, 20.138], [-0.562, -10.111, 20.138], [-0.008, -15.247, 20.138], [1.134, -12.446, 20.138], [2.276, -9.645, 20.138], [2.83, -14.78, 20.138], [3.971, -11.979, 20.138], [-3.583, -8.866, 22.49], [-7.562, -12.135, 22.49], [-6.421, -9.333, 22.49], [-1.888, -11.201, 22.49], [-0.746, -8.4, 22.49], [-4.725, -11.668, 22.49], [0.949, -10.734, 22.49], [-3.029, -14.002, 22.49], [2.645, -13.068, 22.49], [3.787, -10.267, 22.49], [-0.192, -13.535, 22.49], [5.482, -12.601, 22.49], [1.503, -15.87, 22.49]]}, "run_times": ["search of a film's placings with PET-MAD (116 atoms): 71 s on 16 vCPUs (AMD EPYC).", "r²SCAN+rVV10 relaxation of a slab, 5 runs (52 to 116 atoms): 67 to 236 s each on 16 vCPUs (AMD EPYC).", "r²SCAN+rVV10 levels of a slab (116 atoms): 106 s on 16 vCPUs (AMD EPYC)."]}